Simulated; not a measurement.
{"formula": "USi3", "space_group": "Pm-3m", "property": "relaxed structure and ground state", "method": {"name": "BLYP", "program": "dft", "in_general": "The crystal is relaxed with density functional theory in a plane-wave PAW code, using BLYP, a GGA functional, with spin. DFT starts from a learned potential's guess (PET-MAD or PET-OMat) where that lies near the starting structure, and from the starting structure too where the guess goes far. A few collinear magnetic orders are tried wherever a moment survives, and the relaxation keeps the starting symmetry unless such an order lowers it. All this is at 0 K, for perfectly ordered crystals, without zero-point energy, spin–orbit coupling, a Hubbard U or long-range dispersion forces.", "caveats": ["Spin–orbit coupling, which is left out, splits the 5f bands of uranium, and DFT can miss strong correlation in them, so the real states at the Fermi level may be quite different."]}, "notes": ["Uranium has no stable isotope, so this crystal is radioactive."], "structure": {"cell": {"a": 4.128}, "sites": [["U", "1a", 0, 0, 0], ["Si", "3c", 0, 0.5, 0.5]], "relaxed_in": "BLYP", "starting_structure": "a measured one from the Crystallography Open Database", "before_relaxation": {"space_group": "Pm-3m", "cell": {"a": 4.036}, "sites": [["U", "1a", 0, 0, 0], ["Si", "3c", 0, 0.5, 0.5]]}}, "values": {"volume_Å3_per_atom": 17.59, "density_g_per_cm3": 7.61, "formation_energy_eV_per_atom": -0.095, "band_gap_eV": 0.0, "magnetic_order": "none"}, "measured": ["Measured at an unlisted temperature: a = 4.036 Å (Fiz.-Khim. Splavov Tugoplavkikh Soedin. Toriem Uranom, page 123, 1972; COD 1539619). The relaxed volume is 7.0% larger."], "notes_on_the_results": {"notes": ["Relaxed USi₃: space group Pm-3m, 4 atoms in the primitive cell, 17.59 Å³ per atom, 7.61 g/cm³", "Neighbours: U has 12 Si at 2.92 Å [cuboctahedron]. Si has 4 U at 2.92 Å and 8 Si at 2.92 Å [cuboctahedron].", "Formation energy: −0.095 eV per atom, from α-U (space group Cmcm) and Si (space group Fd-3m).", "Magnetism: no moments. No lower state came from starting with parallel or opposed spins.", "Band gap (BLYP): none, so it is a metal. The density of states at the Fermi level, averaged over about 0.1 eV, is 0.89 per eV per atom. Spin–orbit coupling, which is left out, splits the 5f bands of uranium, and DFT can miss strong correlation in them, so the real states at the Fermi level may be quite different."]}, "run_times": {"this_calculation": ["BLYP single point, 8 runs: from 1 s (4 atoms, 500 k-points, light settings) to 14 s (8 atoms, 216 k-points, spin-polarised, light settings) on 4 vCPUs (Intel Xeon), summing to 41 s.", "BLYP relaxation, 2 runs (4 atoms): 9 s (686 k-points, 5 steps) and 17 s (3,456 k-points, 4 steps) on 4 vCPUs (Intel Xeon).", "BLYP single point with band energies (4 atoms, 686 k-points, bands at 118 k-points): 4 s on 4 vCPUs (Intel Xeon).", "Together these used 4.7 vCPU-minutes."]}}